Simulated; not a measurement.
{"formula": "LaNiPdGe2", "space_group": "P4/nmm", "property": "electric field gradients and quadrupole couplings", "method": {"name": "r²SCAN", "program": "our DFT code", "known_error": "In our tests on 74 crystals, 83 quadrupole couplings of various elements lay typically 10% from the measured ones, and within 25% four times in five, though small ones can be far off."}, "notes": ["The gradients are for atoms at rest. Vzz is the tensor's principal value of largest size. A coupling is the size of eQVzz/h, for the isotope's tabulated quadrupole moment Q (Stone, IAEA, INDC(NDS)-0833, 2021). A site's number counts its element's sites in the structure's order.", "The gradient at Pd is what is left of large parts that cancel. In our repeats of gradients over 0.3 × 10²¹ V/m² that passed our other checks, our DFT code's and VASP's sizes differed by over a quarter at 3 of 36 sites of Pd and 12 of 55 of Pt.", "The gradient at Ni is less sure than the known error says. In our repeats of gradients over 0.3 × 10²¹ V/m² that passed our other checks, our DFT code's and VASP's sizes differed by over a quarter at 17 of 48 sites of Ni and 12 of 44 of Ir, against 4% of all others."], "caution": "Some of these results are doubtful; see the notes after them.", "values": {"sites": {"La": {"Vzz_1e21_V_per_m2": 2.16, "asymmetry": 0.0, "Vzz_axis": "along c (towards a neighbouring Ni)", "isotope": "139La", "quadrupole_coupling_size_MHz": 10.8, "highest_NQR_line_MHz": 2.31}, "Ni": {"Vzz_1e21_V_per_m2": -1.33, "asymmetry": 0.0, "isotope": "61Ni", "quadrupole_coupling_size_MHz": 5.19, "highest_NQR_line_MHz": 2.6}, "Pd": {"Vzz_1e21_V_per_m2": 1.33, "asymmetry": 0.0, "isotope": "105Pd", "quadrupole_coupling_size_MHz": 21.2, "highest_NQR_line_MHz": 6.35}, "Ge1": {"Vzz_1e21_V_per_m2": -9.69, "asymmetry": 0.0, "isotope": "73Ge", "quadrupole_coupling_size_MHz": 45.9, "highest_NQR_line_MHz": 7.65}, "Ge2": {"Vzz_1e21_V_per_m2": -0.38, "asymmetry": 0.0, "isotope": "73Ge", "quadrupole_coupling_size_MHz": 1.82, "highest_NQR_line_MHz": 0.303}}}, "structure": {"origin_choice": 2, "cell": {"a": 4.281, "c": 9.868}, "sites": [["La", "2c", 0.25, 0.25, 0.2596], ["Ni", "2c", 0.25, 0.25, 0.6151], ["Pd", "2a", 0.75, 0.25, 0], ["Ge", "2b", 0.75, 0.25, 0.5], ["Ge", "2c", 0.25, 0.25, 0.8574]], "relaxed_in": "r²SCAN", "starting_structure": "a guess, made by putting other elements into another crystal's structure, and relaxing or resizing it with learned potentials"}, "ground_state": {"method": "r²SCAN", "program": "our DFT code", "energy_above_hull_meV_per_atom": 0, "magnetic_order": "none"}, "notes_on_the_results": {"notes": ["At Ni, Pd, Ge1 and Ge2, a coarser mesh of k-points may change the gradient by up to a quarter, or by 0.04 × 10²¹ V/m² where it is small."]}, "run_times": {"this_property": ["Our DFT code, r²SCAN single point with electric field gradients (10 atoms, 2,250 k-points): 24 s on 16 vCPUs (AMD EPYC).", "Our DFT code, r²SCAN single point with electric field gradients (10 atoms, 1,024 k-points): 43 s on 4 vCPUs (AMD EPYC).", "Together these used 9.3 vCPU-minutes."]}}